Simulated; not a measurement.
{"material": "amorphous C₅₆H₄₄ at 2.308 g/cm³", "nominal_atomic_percent": {"C": 56.0, "H": 44.0}, "how_its_cells_were_made": "Learned potentials (NEPs) cooled 6 melts of about 146 atoms (starting temperature 4000 K) at 8.8 K/ps, at the stated density. Of several coolings of each, the amorphous one of lowest energy was annealed by the learned potential PET-MAD. The amorphous ones were 6 from NEP89. VASP, in r²SCAN+rVV10 without spin, then relaxed each glass's atoms at 0 K. Springs hindered gas molecules from forming while it was hot. The density is an input. So fast a quench leaves far more dangling bonds than a real film has, and the composition may really crystallise or unmix.", "cell": "Number 2 of 6. One cell's values scatter about the glass's.", "atoms_in_the_cell": {"C": 82, "H": 64}, "structure": {"method": "A learned potential's quench, last relaxed in r²SCAN+rVV10 by our DFT code.", "cubic_cell_side_angstrom": 9.106, "positions_angstrom": {"C": [[4.42, 7.15, 4.41], [0.47, 5.79, 6.9], [3.01, 8.0, 0.01], [4.63, 8.44, 5.19], [1.32, 6.4, 3.03], [5.53, 1.92, 0.75], [1.91, 1.13, 1.39], [6.19, 8.74, 5.26], [0.44, 2.91, 4.85], [4.06, 8.2, 6.57], [7.61, 6.13, 4.47], [8.41, 2.2, 1.97], [4.27, 0.2, 7.6], [5.89, 1.97, 4.64], [3.3, 8.28, 2.44], [5.0, 3.78, 1.9], [0.32, 5.28, 2.94], [6.88, 8.49, 3.93], [1.47, 5.69, 5.82], [7.47, 5.38, 8.09], [7.39, 3.27, 2.05], [3.18, 3.55, 6.81], [1.4, 9.0, 5.68], [8.44, 0.31, 7.06], [7.85, 4.09, 8.84], [4.78, 4.7, 4.26], [8.6, 4.02, 4.88], [6.9, 7.08, 0.9], [4.49, 5.78, 6.46], [6.47, 1.06, 5.69], [4.11, 2.25, 0.44], [6.04, 2.88, 1.58], [8.81, 3.09, 7.97], [6.29, 0.97, 9.06], [5.53, 9.0, 8.36], [4.0, 7.13, 3.03], [3.89, 3.45, 1.23], [8.71, 1.66, 4.83], [7.74, 4.49, 1.19], [8.55, 5.09, 4.09], [7.78, 6.89, 2.09], [6.04, 0.21, 2.97], [3.91, 0.54, 4.44], [8.62, 5.64, 1.73], [0.92, 7.56, 3.83], [3.22, 0.12, 8.63], [0.24, 8.36, 6.42], [3.65, 6.78, 8.54], [2.75, 4.24, 1.22], [1.77, 6.53, 1.58], [0.43, 1.91, 8.56], [9.09, 7.27, 8.84], [7.04, 7.03, 3.44], [7.37, 6.21, 5.78], [5.03, 4.95, 2.77], [1.58, 2.14, 0.36], [2.87, 5.54, 1.59], [4.6, 5.94, 5.04], [1.19, 8.91, 1.29], [0.14, 8.71, 0.22], [2.13, 0.93, 6.15], [4.03, 5.95, 2.32], [4.23, 6.89, 7.19], [7.75, 4.0, 6.06], [7.93, 1.42, 6.1], [2.78, 0.08, 3.53], [4.42, 4.42, 7.11], [1.63, 3.61, 0.54], [2.16, 1.33, 2.83], [8.09, 5.34, 6.73], [2.92, 1.32, 0.3], [1.71, 8.52, 4.35], [0.62, 7.2, 7.44], [5.06, 1.17, 3.67], [3.65, 3.7, 4.35], [3.19, 1.51, 5.39], [0.04, 0.67, 8.29], [7.64, 6.79, 8.71], [7.81, 2.74, 6.88], [3.37, 2.86, 5.52], [0.56, 6.21, 0.71], [2.3, 7.89, 1.32]], "H": [[1.85, 1.39, 7.08], [6.94, 3.5, 8.79], [2.98, 8.16, 6.4], [0.66, 8.84, 2.24], [6.91, 1.5, 8.36], [7.57, 8.86, 7.34], [0.45, 3.68, 7.47], [0.86, 5.19, 7.71], [8.5, 7.7, 2.11], [6.62, 2.54, 4.1], [2.17, 6.03, 3.59], [0.16, 0.81, 4.51], [3.82, 3.06, 3.52], [6.39, 5.33, 7.96], [7.28, 3.63, 3.06], [2.75, 2.21, 3.0], [0.89, 4.37, 2.78], [1.14, 2.99, 4.04], [8.22, 1.3, 2.52], [4.66, 1.78, 2.88], [4.49, 4.56, 8.19], [3.04, 2.81, 7.59], [0.83, 5.41, 0.07], [5.7, 4.26, 4.61], [0.68, 3.89, 0.95], [6.02, 5.36, 2.7], [4.02, 8.9, 1.91], [1.02, 2.93, 5.77], [2.92, 5.97, 8.53], [2.31, 4.18, 6.87], [6.03, 6.78, 3.25], [6.18, 8.51, 7.67], [2.42, 6.0, 6.21], [1.21, 1.48, 3.29], [6.59, 8.1, 0.91], [4.4, 6.41, 0.14], [8.69, 7.88, 5.7], [5.9, 1.23, 6.59], [7.99, 1.81, 4.06], [8.33, 8.92, 0.77], [5.55, 8.65, 2.28], [1.22, 6.41, 5.09], [7.17, 7.37, 7.94], [5.29, 2.68, 5.17], [1.57, 4.74, 5.34], [4.29, 1.17, 7.13], [6.71, 4.15, 5.76], [5.3, 3.83, 6.85], [6.56, 6.73, 6.22], [7.02, 0.51, 0.6], [8.52, 1.91, 0.94], [0.25, 2.59, 2.31], [4.29, 2.62, 8.53], [0.0, 7.39, 4.35], [6.77, 4.96, 1.11], [5.98, 6.5, 0.97], [6.83, 2.69, 7.34], [1.66, 4.01, 8.64], [6.67, 0.83, 2.38], [6.6, 8.13, 6.03], [7.88, 8.91, 3.98], [1.69, 7.32, 7.59], [5.25, 8.25, 9.07], [2.73, 4.23, 4.1]]}}, "density": {"method": "It's an input.", "g_per_cm3": 2.31}, "pressure": {"method": "The static pressure at that density, in r²SCAN+rVV10 by our DFT code.", "known_error": "It was within 1.5 GPa of VASP's in 19 films. It depends on the quench, and isn't a prediction of a deposited film's stress.", "caution": "Some of these results are doubtful; see the notes after them.", "gpa": 22.0, "notes_on_the_results": {"caution": ["At this density the quenched network is strongly compressed, so the values below aren't those of a film that is free of stress."]}}, "thermal_conductivity": {"method": "Calculated by the harmonic theory of Allen and Feldman, in r²SCAN+rVV10 without spin, by our plane-wave PAW DFT code. That relaxed the cell's atoms again at its volume, to 0.003 eV/Å, and found its force constants by perturbation theory, at 500 eV and the k-point (¼, ¼, ¼). They were interpolated to 4×4×4 wavevectors, with the long-ranged forces of the Born charges. A mode's diffusivity sums its couplings to the others by the heat flux, and we gave that sum's delta function a Gaussian's standard deviation of 2.7 meV, which is four spacings of the lower half of the modes. The modes have Bose–Einstein statistics, and the structure is frozen at every temperature. Anharmonicity, the long free paths of sound waves, any electrons' heat and a film's interfaces are left out.", "known_error": "It failed its check, and can read far too low. For 17 films of silicon nitride, silicon and carbon at room temperature, it gave a median 0.7 of the measured value, and 0.4 to 1.0 for eight in ten. It told them apart no better than one constant does. Hydrogenated silicon came out at a third of the measured value, and a bulk diamond-like carbon at under a tenth. Three carbon films read 0.8 to 1.5 at room temperature, and 0.4 to 0.9 at 100 K.", "cautions": ["Some of these results are doubtful; see the notes after them."], "at_300_k_w_per_m_k": 1.49, "along_x_y_and_z_at_300_k_w_per_m_k": [1.06, 1.79, 1.61], "by_temperature_w_per_m_k": {"100 K": 0.424, "150 K": 0.741, "200 K": 1.03, "250 K": 1.27, "300 K": 1.49, "400 K": 1.82, "500 K": 2.05, "600 K": 2.22}, "notes_on_the_results": {"cautions": ["In this cell, halving or doubling the Gaussian changes the value at 100 K by 27%."]}}, "dielectric_response": {"method": "Perturbation theory in r²SCAN+rVV10 by our DFT code, on a shifted 2×2×2 mesh, with the ions' part from the harmonic modes at Γ. One soft mode can dominate that part in a cell.", "known_error": "These weren't checked against measurements, and defect levels in a quenched cell's gap can inflate them. In 16 cells the electronic constant was a median 7% above that of a method in VASP, and the static one 11%.", "electronic_dielectric_constant": 5.38, "static_dielectric_constant": 5.64, "mean_born_charges_e": {"C": -0.03, "H": 0.04}}, "run_times": ["r²SCAN+rVV10 relaxation, perturbation theory with a field and Allen–Feldman sums in our DFT code (146 atoms): 615 s on 16 vCPUs (AMD EPYC)."]}